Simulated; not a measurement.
{"formula": "Mg2HgSe3", "space_group": "Cc", "property": "lattice thermal conductivity", "of": {"temperature_K": 300}, "method": {"name": "the phonons' Boltzmann equation with three-phonon, four-phonon and isotope scattering, and wave-like tunnelling between branches, on forces from r²SCAN+rVV10", "program": "The DFT code, phono3py 4.13 and FourPhonon 1.3, with our own scripts for the force constants", "known_error": "In our test of r²SCAN near 300 K on 44 crystals that are bonded in three dimensions, it lay typically 13% above single crystals' measured values and 50% above polycrystals', and one in ten was off by a factor of 2."}, "notes": ["Mg and Hg are ordered here on sites with like surroundings, over which a real sample may mix them at random. The conductivity is the ordered model's. Scattering by disorder is left out, so the disordered alloy's may be several times lower, above all where it mixes unlike masses.", "The conductivity is a mean over directions, for the perfect lattice as it is at 0 K, whether or not that survives to this temperature.", "The force constants were fitted to the forces in 142 randomly displaced supercells, with Born charges found by perturbation theory with r²SCAN.", "The strongest bonds set the cubic forces' share, which says little of a loosely held atom.", "The carriers' medians are weighted by the heat that each mode carries, and that of the free path needn't be the product of the other two. These medians follow whichever modes still carry the heat, so more scattering can raise them.", "Branches are counted from the lowest at each wavevector.", "The phonons' mesh has 810 wavevectors, and a listed mode's share of the heat is that of all its equivalent wavevectors together. The modes nearest Γ also stand for the longer waves that the mesh misses, so their shares, and those of the lowest frequencies, depend on the mesh. The four-phonon rates are sampled at random, so the lifetime and share of a mode that is scattered mostly that way can be far off.", "Tunnelling between branches is in the conductivity, and is left out of the shares of the heat and of the medians.", "The grains' walls are taken to scatter every phonon. The values by axis within one grain have the bulk crystal's tunnelling.", "This cell is nearly made up of copies of a smaller one, whose branches it folds together, so tunnelling's share isn't settled. In our test, on structures that a learned potential relaxed and with its forces, practically pure MgO, Si and AlN in cells of 16 to 64 atoms got 11 to 25% less conductivity than in their own cells, and up to 22% of it counted as tunnelling, against under 1%.", "An element's sites are numbered in the order in which the structure lists them.", "Wavevectors q are in the reciprocal axes of the conventional cell. After ≡ comes the shortest equivalent one.", "The values leave out spin–orbit coupling.", "The remaining notes are on the crystal's structure and ground state.", "The gap in r²SCAN+rVV10 is typically 20 to 30% too narrow, by our tests."], "values": {"conductivity_W_per_m_K": 1.1, "conductivity_by_axis_W_per_m_K": {"a": 1.2, "b": 0.96, "c": 1.3}, "isotopically_pure_conductivity_W_per_m_K": 1.2, "conductivity_in_100_nm_grains_W_per_m_K": 0.83, "conductivity_by_axis_within_one_100_nm_grain_W_per_m_K": {"a": 0.82, "b": 0.67, "c": 1.0}, "frequency_below_which_heat_is_carried_in_100_nm_grains_cm-1": {"50%": 51, "90%": 105}, "percent_of_heat_by_the_lowest_three_branches_in_100_nm_grains": 40, "lattice_thermal_diffusivity_mm2_per_s": 0.79, "isochoric_heat_capacity_MJ_per_m3_K": 1.44, "heat_carriers": {"median_free_path_nm": 21, "median_speed_km_per_s": 1.5, "median_lifetime_ps": 15, "percent_of_heat_capacity_that_carries_half_the_heat": 0.73}, "frequency_below_which_heat_is_carried_cm-1": {"50%": 23, "90%": 99}, "percent_of_heat_by_frequency_cm-1": {"0 to 20": 42, "20 to 40": 19, "40 to 60": 7, "60 to 80": 11, "80 to 100": 13, "100 to 120": 6, "over 120": 3}, "percent_of_heat_by_branch": {"1": 24, "2": 25, "3": 7, "4": 1, "5": 3, "6": 2, "7 to 36": 37}, "modes_that_carry_the_most_heat": [{"branch": 1, "at": "q = (0, 1/5, 1/9)", "equivalent_wavevectors": 4, "frequency_cm-1": 11, "speed_km_per_s": 1.9, "lifetime_ps": 84, "percent_of_heat": 2.9}, {"branch": 2, "at": "q = (1/9, 1/5, 0)", "equivalent_wavevectors": 4, "frequency_cm-1": 15, "speed_km_per_s": 2.1, "lifetime_ps": 70, "percent_of_heat": 2.9}, {"branch": 2, "at": "q = (0, 1/5, 0)", "equivalent_wavevectors": 2, "frequency_cm-1": 13, "speed_km_per_s": 2.2, "lifetime_ps": 90, "percent_of_heat": 2.6}, {"branch": 1, "at": "q = (1/9, 1/5, 0)", "equivalent_wavevectors": 4, "frequency_cm-1": 12, "speed_km_per_s": 1.8, "lifetime_ps": 75, "percent_of_heat": 2.4}, {"branch": 2, "at": "q = (0, 0, 1/9)", "equivalent_wavevectors": 2, "frequency_cm-1": 8, "speed_km_per_s": 1.5, "lifetime_ps": 190, "percent_of_heat": 2.4}, {"branch": 2, "at": "q = (1/9, 0, −1/9)", "equivalent_wavevectors": 2, "frequency_cm-1": 12, "speed_km_per_s": 1.9, "lifetime_ps": 120, "percent_of_heat": 2.3}, {"branch": 2, "at": "q = (0, 1/5, 1/9)", "equivalent_wavevectors": 4, "frequency_cm-1": 16, "speed_km_per_s": 2.2, "lifetime_ps": 45, "percent_of_heat": 2.1}, {"branch": 1, "at": "q = (1/9, 1/5, −1/9)", "equivalent_wavevectors": 4, "frequency_cm-1": 12, "speed_km_per_s": 1.7, "lifetime_ps": 72, "percent_of_heat": 2.0}], "heat_capacity_weighted_anharmonic_linewidth_percent_of_frequency": 3.0, "cubic_forces_at_classical_thermal_displacements_percent_of_harmonic": 25, "four_phonon_percent_of_heat_carrying_phonons_scattering": 25, "tunnelling_percent_of_conductivity": null}, "structure": {"cell": {"a": 7.337, "b": 12.709, "c": 7.361, "beta": 109.6}, "sites": [["Mg", "4a", 0, 0.0821, 0], ["Mg", "4a", 0.0043, 0.2491, 0.5003], ["Hg", "4a", 0.0036, 0.4137, -0.0001], ["Se", "4a", 0.3707, 0.0876, 0.116], ["Se", "4a", 0.3745, 0.2571, 0.6309], ["Se", "4a", 0.3896, 0.4161, 0.1309]], "relaxed_in": "r²SCAN+rVV10", "starting_structure": "a calculated one from the Alexandria database"}, "ground_state": {"method": "r²SCAN+rVV10", "program": "dft", "energy_above_hull_meV_per_atom": 33, "magnetic_order": "none"}, "notes_on_the_results": {"notes": ["The conductivity would be 45% higher without four-phonon scattering, and unchanged in the relaxation-time approximation.", "Our own correction for the longest sound waves, which phono3py's mesh samples poorly, gives 12% of the conductivity.", "Tunnelling isn't calculated again for the mean values without four-phonon scattering, with one isotope of each element and in grains, but is held at 0.13 W/(m K).", "By the fitted force constants, the lowest optical mode at Γ is 27 cm⁻¹, moving the atoms mostly along a, with 75% of its kinetic energy on Hg and 22% on Se (15% on Se3); and the lowest mode of the waves that double the cell, at the zone-boundary point q = (1, 0, 0) ≡ (0, 1, 0), is 22 cm⁻¹, with 77% of its kinetic energy on Hg and 22% on Se (18% on Se1). Under 40 cm⁻¹ the fit can be off by tens of cm⁻¹, and can hide a weak instability.", "A separate calculation of its harmonic spectrum, by frozen waves, found no imaginary mode at its own wavevectors."]}, "run_times": {"this_property": ["Drawing of randomly displaced supercells: 2 s on 4 vCPUs (Intel Xeon).", "r²SCAN+rVV10 single point, 146 runs: from 9 s (36 atoms, 6 k-points) to 48 s (60 atoms, 2×2×2 k-mesh) on 16 vCPUs, summing to 55 min.", "r²SCAN DFPT permittivity and Born charges with their ground state (12 atoms, 60 k-points, further k-points of its own for the field's response): 81 s on 16 vCPUs (AMD EPYC).", "phono3py and FourPhonon, phonon Boltzmann transport with three-phonon scattering and randomly sampled four-phonon processes, after a fit of force constants to given forces (12 atoms, 810 three-phonon q-points): 10 min on 16 vCPUs (AMD EPYC).", "Together these used 18 vCPU-hours."]}}